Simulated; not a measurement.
{"formula": "Ge2AsS2", "space_group": "C2/m", "property": "one free layer's structure and bands, and the energy to peel it off the crystal", "method": {"name": "r²SCAN+rVV10", "program": "dft", "known_error": "In our tests its exfoliation energies lay within the wide scatter of measurements for three crystals and 35% under the one measurement for a fourth, and of gapless layers only graphene has been compared, whose work function it put 0.3 eV too low."}, "notes": ["The layer's values leave out spin–orbit coupling.", "The shortest contact between the crystal's layers is S–S.", "The layer was relaxed with about 14 Å of vacuum between its images, keeping its symmetry, and wasn't tested for distortions or unstable vibrations. Its cell is converged to about 0.3% by its stress, with any steps made between relaxations in fixed cells.", "The space group and the ground state are the bulk crystal's, as are the sizes of the errors in the later notes, though their warnings about the method hold for the layer too."], "caution": "Some of these results are doubtful; see the notes after them.", "values": {"exfoliation_energy_meV_per_Å2": 16.4, "exfoliation_energy_meV_per_atom": 41, "exfoliation_energy_from_a_better_stacking_meV_per_Å2": 19.9, "layer_band_gap_eV": 0.0, "layer_states_at_fermi_level_per_eV_per_atom": 0.18, "layer_work_function_eV": 5.13, "layer_magnetic_order": "none", "layer_thickness_between_outermost_nuclei_Å": 6.86, "layer_strain_when_freed_percent": {"least": -1.0, "greatest": 0.0}, "layer_spacing_in_the_crystal_Å": 9.51, "shortest_contact_between_layers_Å": 3.49}, "structure": {"free_layer": {"layer_group_in_its_standard_setting": "p2_1/m11", "cell": {"a": 3.48, "b": 7.072, "gamma": 90.0}, "columns": ["element", "x", "y", "height_Å"], "atoms": [["Ge", 0.25, 0.9306, -2.746], ["Ge", 0.75, 0.4492, -1.68], ["Ge", 0.25, 0.5508, 1.68], ["Ge", 0.75, 0.0694, 2.746], ["As", 0.25, 0.8855, -0.227], ["As", 0.75, 0.1145, 0.227], ["S", 0.75, 0.7362, -3.43], ["S", 0.25, 0.3147, -2.929], ["S", 0.75, 0.6853, 2.929], ["S", 0.25, 0.2638, 3.43]], "relaxed_in": "r²SCAN+rVV10"}, "bulk_crystal": {"cell": {"a": 19.172, "b": 3.482, "c": 7.141, "beta": 97.17}, "sites": [["Ge", "4i", 0.1053, 0, 0.3783], ["Ge", "4i", 0.3371, 0, 0.0869], ["As", "4i", 0.2378, 0, 0.3831], ["S", "4i", 0.0969, 0, 0.759], ["S", "4i", 0.4273, 0, 0.8272]], "relaxed_in": "r²SCAN+rVV10", "starting_structure": "a calculated one from the Alexandria database"}}, "ground_state": {"method": "r²SCAN+rVV10", "program": "dft", "energy_above_hull_meV_per_atom": 197, "magnetic_order": "none"}, "notes_on_the_results": {"notes": ["By an estimate from runs of rigid layers, the crystal would gain 3.5 meV/Å² by sliding its layers to another stacking.", "The remaining notes are on the crystal's structure and ground state.", "Started from a learned potential's guess instead, DFT relaxes the crystal into another form, with space group C2/m and 22.35 Å³ per atom, which is 44 meV per atom lower, and which the energy above the hull doesn't count."]}, "run_times": {"this_property": ["r²SCAN+rVV10 single point, 15 runs (10 atoms): from 8 s (128 k-points, cell with vacuum) to 28 s (896 k-points) on 16 vCPUs (AMD EPYC), summing to 5.5 min.", "r²SCAN+rVV10 relaxation in a fixed cell, 4 runs (10 atoms, 128 k-points, cell with vacuum): from 17 s to 20 s (both of those: 6 steps) on 16 vCPUs (AMD EPYC), summing to 73 s.", "r²SCAN+rVV10 single point with band energies (10 atoms, 128 k-points, bands at 144 k-points, cell with vacuum): 17 s on 16 vCPUs (AMD EPYC).", "Together these used 1.9 vCPU-hours."]}}